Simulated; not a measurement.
{"formula": "CoSnO3", "space_group": "R3c", "property": "electric field gradients and quadrupole couplings", "method": {"name": "r²SCAN+U (U = 2.3 eV on Co)", "program": "dft", "known_error": "In our tests on 74 crystals, none a known magnet or with a U, 83 quadrupole couplings lay typically 10% from the measured ones, but small ones can be far off, and in four salts with nearly degenerate d orbitals Fe's Mössbauer splittings were mostly 1.6 to 3 times too large."}, "notes": ["The gradients are for atoms at rest. Vzz is the tensor's principal value of largest size. A coupling is the size of eQVzz/h, for the isotope's tabulated quadrupole moment Q (Stone, IAEA, INDC(NDS)-0833, 2021).", "Spin–orbit coupling is left out, which can move the gradients at and beside Sn. In our tests it moved some heavy elements' by next to nothing, and Bi's in Bi₂Se₃ by over half.", "The gradients are those of the magnetic state, whose order, uneven filling of the orbitals or slight distortion can give a site a gradient or an asymmetry that the structure's symmetry forbids. Where it makes a site's atoms differ, the largest is given. An NQR line leaves out the hyperfine field of that order, which would split it.", "The remaining notes are on the crystal's structure and ground state.", "In our tests on oxides, the gap in r²SCAN with a U missed measured ones by 0.5 eV on average, and was about as often too wide as too narrow.", "r²SCAN+U can choose the wrong magnetic order, or give one to a crystal that really has none."], "caution": "The crystal's structure or ground state is in some doubt; see the notes after the results.", "structure": {"cell": {"a": 5.285, "c": 13.996}, "sites": [["Co", "6a", 0, 0, 0], ["Sn", "6a", 0, 0, 0.2128], ["O", "18b", 0.0382, 0.3601, 0.2796]], "relaxed_in": "r²SCAN+U (U = 2.3 eV on Co)", "starting_structure": "a calculated one from the Alexandria database"}, "values": {"sites": {"Co": {"Vzz_1e21_V_per_m2": 9.5, "asymmetry": 0.0, "Vzz_axis": "along c", "isotope": "59Co", "quadrupole_coupling_size_MHz": 96.5, "highest_NQR_line_MHz": 20.7}, "Sn": {"Vzz_1e21_V_per_m2": 2.11, "asymmetry": 0.0}, "O": {"Vzz_1e21_V_per_m2": 6.54, "asymmetry": 0.59, "isotope": "17O", "quadrupole_coupling_size_MHz": 4.05, "highest_NQR_line_MHz": 1.15}}}, "ground_state": {"method": "r²SCAN+U", "program": "dft", "energy_above_hull_meV_per_atom": 11, "magnetic_order": "antiferromagnetic"}, "notes_on_the_results": {"notes": ["By Löwdin's projections, Co's d orbitals hold 7.24 electrons, and dxy + dx²−y² − (dxz + dyz)/2 − dz² is +0.25, with z along the axis of Vzz. These counts move charge from anions to cations, so they compare only between sites with like neighbours, and to about 0.03 electron. A positive imbalance makes Vzz more positive, but uneven p orbitals, which aren't counted, often outweigh it.", "The remaining notes are on the crystal's structure and ground state.", "The electrons with a U may settle in several states, and this is the lowest that a search found in this cell."]}, "run_times": {"this_property": ["r²SCAN+U single point with electric field gradients (10 atoms, 7×7×7 k-mesh, spin-polarised): 52 s on 4 vCPUs (AMD EPYC).", "r²SCAN+U single point (10 atoms, 7×7×7 k-mesh, spin-polarised): 58 s on 4 vCPUs (AMD EPYC).", "Together these used 7.3 vCPU-minutes."]}}